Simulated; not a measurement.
{"formula": "Ca3PdSn3Ge2", "space_group": "P-62m", "property": "plasma frequency and Fermi velocity", "method": {"name": "r²SCAN", "program": "The DFT code and BoltzTraP2 26.3.1", "known_error": "In our tests on 28 metals, its plasma frequencies missed the measured ones by 13% in the median and were mostly too high, most of all in the magnets Fe and FeSn, at 1.7 and 2.6 times the measured."}, "notes": ["BoltzTraP2 interpolated the bands from 220 irreducible k-points. The sums over the Fermi surface are at 300 K, without spin–orbit coupling. The plasma frequency is Drude's, unscreened. All electrons are taken to have one mean free path λ, which isn't calculated. Correlations that make electrons heavier are left out."], "values": {"plasma_frequency_eV": 4.34, "rms_fermi_velocity_1e5_m_per_s": 6.85, "resistivity_times_mean_free_path_1e-16_ohm_m2": 19.0, "lowest_plasma_frequency_eV": 3.51, "highest_plasma_frequency_eV": 4.7, "resistivity_times_mean_free_path_along_best_axis_1e-16_ohm_m2": 16.6, "resistivity_times_mean_free_path_along_worst_axis_1e-16_ohm_m2": 26.4}, "structure": {"cell": {"a": 7.47, "c": 4.414}, "sites": [["Ca", "3f", 0.4097, 0, 0], ["Pd", "1a", 0, 0, 0], ["Sn", "3g", 0.7559, 0, 0.5], ["Ge", "2d", "1/3", "2/3", 0.5]], "relaxed_in": "r²SCAN", "starting_structure": "a calculated one from the Alexandria database"}, "ground_state": {"method": "r²SCAN", "program": "dft", "energy_above_hull_meV_per_atom": 24, "magnetic_order": "none"}, "notes_on_the_results": {"notes": ["The plasma frequency is 4.70 eV in the ab plane and 3.51 along c, with a root mean square of 4.34. On their own k-mesh, these sums have 0.36 states per eV and atom at the Fermi level.", "The resistivity times λ is 16.6 × 10⁻¹⁶ Ω m² in the ab plane and 26.4 along c, with a harmonic mean of 19.0."]}, "run_times": {"this_property": ["r²SCAN single point with band energies, 2 runs (9 atoms, 243 k-points): 33 s (bands at 48 k-points) and 48 s (bands at 96 k-points) on 4 vCPUs (AMD EPYC).", "r²SCAN single point with band energies, 3 runs (9 atoms, 243 k-points): from 21 s (bands at 220 k-points) to 33 s (bands at 320 k-points) on 16 vCPUs (AMD EPYC), summing to 85 s.", "BoltzTraP2, band interpolation and Boltzmann transport, 3 runs (9 atoms, 7 bands): from 12 s (48 irreducible k-points) to 15 s (220 irreducible k-points) on 4 vCPUs (AMD EPYC), summing to 41 s.", "Together these used 31 vCPU-minutes."]}}